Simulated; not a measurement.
{"formula": "Ce2PuN2Se2", "space_group": "C2/m", "property": "magnetic ground state among collinear orders", "method": {"name": "r²SCAN", "program": "dft", "known_error": "On compounds of Ce, Yb and the actinides in our tests, it told rightly whether a magnet has a net moment or is an antiferromagnet in 29 of 41, and gave moments to 30 of 43 that have no magnetic order."}, "notes": ["The moments are spins alone, and a site's is that within a sphere whose radius is about 0.4 of its atom's shortest bond.", "The values with spin–orbit coupling rest on a further run, with no atom moved and the spins started along c. All the others leave it out. A small change in Ce's spin doesn't show that the coupling matters little.", "The polarisation is averaged over about 0.1 eV.", "r²SCAN leaves the 4f electron of trivalent Ce at the Fermi level, which can make an insulator a metal. A partly filled 4f shell has several states in r²SCAN, and a calculation can end in one that is up to 0.1 eV per atom above the lowest.", "A partly filled 5f shell has several states in r²SCAN, and a calculation can end in one that is up to 0.1 eV per atom above the lowest, with another gap and another ranking of the magnetic orders. In our tests, r²SCAN's volumes for metals with moments on plutonium ran from 6% too small to 10% too large.", "The moments on plutonium are the spins alone, without the orbital moment, which opposes the spin and is usually as large or larger. The real moments on plutonium, and their order, may be quite different, and in many such metals they vanish.", "r²SCAN can give a metal moments that are too large, or that the real one lacks, and can choose the wrong order.", "The moment on Ce is the spin alone, without the orbital moment, which opposes the spin and is usually larger."], "caution": "Some of these results are doubtful; see the notes after them.", "values": {"magnetic_order": "ferromagnetic", "kind_of_order_is_decided_in_this_method": true, "net_moment_μB_per_formula_unit": 6.0, "magnetisation_T": 0.46, "site_moments_μB": {"Ce": 0.8, "Pu": 3.74, "N": -0.14, "Se": -0.05}, "spin_polarisation_at_fermi_level_percent": 100, "whole_band_gap_of_the_insulating_spin_eV": 2.27, "with_spin_orbit": {"sizes_of_spin_moments_μB": {"Ce": 0.79, "Pu": 3.53}, "net_spin_moment_μB_per_formula_unit": 5.82}, "without_it_on_the_same_k_points": {"sizes_of_spin_moments_μB": {"Ce": 0.8, "Pu": 3.74}, "net_spin_moment_μB_per_formula_unit": 6.0}, "list_of_orders": [{"order": "parallel spins", "energy_meV_per_magnetic_atom": 0}, {"order": "spins opposed in half of the Pu–Pu pairs at 3.96 Å, 1/4 at 6.51 Å, 3/4 at 6.91 Å and half at 7.28 Å", "energy_meV_per_magnetic_atom": 6.9}, {"order": "spins opposed in none of the Pu–Pu pairs at 3.96 Å, all at 6.51 Å, none at 6.91 Å and all at 7.28 Å", "energy_meV_per_magnetic_atom": 9.5}, {"order": "spins opposed in none of the Pu–Pu pairs at 3.96 Å, none at 6.51 Å, all at 6.91 Å and all at 7.28 Å", "energy_meV_per_magnetic_atom": 14.1}, {"order": "spins opposed in all of the Pu–Pu pairs at 3.96 Å, half at 6.51 Å, half at 6.91 Å and all at 7.28 Å", "energy_meV_per_magnetic_atom": 21}, {"order": "Ce opposed to Pu", "energy_meV_per_magnetic_atom": 53}]}, "structure": {"cell": {"a": 12.414, "b": 3.959, "c": 7.283, "beta": 121.87}, "sites": [["Ce", "4i", 0.1931, 0, 0.7512], ["Pu", "2a", 0, 0, 0], ["N", "4i", 0.1935, 0, 0.077], ["Se", "4i", 0.4295, 0, 0.6614]], "relaxed_in": "r²SCAN", "starting_structure": "a calculated one from the Alexandria database"}, "ground_state": {"method": "r²SCAN", "program": "dft", "energy_above_hull_meV_per_atom": 0}, "notes_on_the_results": {"notes": ["By their coarse meshes of k-points, the list's energies can be several meV off.", "This is the lowest state found from 13 collinear starts. The list's distances and energies, per Ce or Pu atom, are from rougher runs with fewer k-points, on the structure relaxed from parallel spins. With the full k-points, and relaxed only where that promised a gain, the best other state (spins opposed in none of the pairs at 3.96 Å, all at 6.51 Å, none at 6.91 Å and all at 7.28 Å) lies 9.0 meV per Ce or Pu atom higher. The list leaves out further states, from +15.8 up.", "It is a half-metal, with its gap in the minority spin. DFT can miss strong correlation in the 5f bands of plutonium, so the real states at the Fermi level may be quite different.", "Spin–orbit coupling takes the ground state's density of states at the Fermi level from 0.40 to 0.50 per eV per atom. The coupling's change in the states at the Fermi level is only rough, above all near a band's edge, since its tetrahedra aren't corrected for the bands' curvature. The states vary steeply with energy near the Fermi level, so their average can be far from the density at that level itself.", "Spin–orbit coupling's changes are from two runs, with it and without it. The run without it is a repeat from larger moments, since a first one ended in another state. The run without it has the ground state's energy to within 3 meV per atom, and no repeat with it ended clearly lower, though a few starts can't rule out a lower state."]}}